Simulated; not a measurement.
{"formula": "BaSrTi2N4", "space_group": "P4mm", "property": "Raman spectrum", "method": {"name": "harmonic modes at Γ, from force constants, Born charges and Raman tensors by perturbation theory in r²SCAN, with Placzek's formula for a powder's areas at 532 nm and 300 K, off resonance", "program": "The DFT code, with our own scripts for the modes, their symmetries and their areas", "known_error": "In our tests on 40 insulators, half of 110 measured Raman lines were met within 1.4%, and nine in ten within 7%; the line of largest area was the one that is measured strongest in 8 of 10 crystals (whose spectra we took from memory), and no efficiency was set against a measured one."}, "notes": ["Strongest means of largest area. Widths aren't calculated, and a narrow line may stand taller.", "Only a few kinds of bond are examined in naming a mode's motion, so it may also stretch others.", "Stability away from Γ wasn't calculated.", "The remaining notes are on the crystal's structure and ground state.", "The gap in r²SCAN is typically 20 to 30% too narrow, by our tests."], "caution": "Some of these results are doubtful; see the notes after them.", "structure": {"cell": {"a": 3.935, "c": 7.887}, "sites": [["Ba", "1a", 0, 0, 0], ["Sr", "1b", 0.5, 0.5, 0.3329], ["Ti", "1a", 0, 0, 0.5777], ["Ti", "1b", 0.5, 0.5, 0.743], ["N", "1a", 0, 0, 0.3464], ["N", "1b", 0.5, 0.5, 0.973], ["N", "2c", 0.5, 0, 0.6579]], "relaxed_in": "r²SCAN", "starting_structure": "a calculated one from the Open Quantum Materials Database"}, "values": {"lines_allowed_by_symmetry": 14, "strongest_line_cm-1": 808, "strongest_line_percent_of_area": 28, "strongest_line_efficiency_1e-9_per_cm_per_sr": 1700, "total_efficiency_1e-9_per_cm_per_sr": 6000, "lines": [{"frequency_cm-1": 95, "symmetry": "E", "area_percent_of_strongest": 7, "kinetic_energy_and_motion": "Sr 52%, Ba 43%"}, {"frequency_cm-1": 124, "symmetry": "E", "area_percent_of_strongest": 5, "kinetic_energy_and_motion": "Ti 36%, N 24%, Sr 23%"}, {"frequency_cm-1": 128, "symmetry": "A1", "area_percent_of_strongest": 7, "kinetic_energy_and_motion": "Sr 57%, N 23%, Ti 20%"}, {"frequency_cm-1": 140, "symmetry": "A1", "area_percent_of_strongest": 19, "kinetic_energy_and_motion": "Ba 63%, Sr 19%"}, {"frequency_cm-1": 232, "symmetry": "E", "area_percent_of_strongest": 6, "kinetic_energy_and_motion": "N 61%, Ti 35%"}, {"frequency_cm-1": 298, "symmetry": "E", "area_percent_of_strongest": 2, "kinetic_energy_and_motion": "N 86%"}, {"frequency_cm-1": 306, "symmetry": "A1", "area_percent_of_strongest": 45, "kinetic_energy_and_motion": "Ti 78%, N 22%"}, {"frequency_cm-1": 315, "symmetry": "B1", "area_percent_of_strongest": 56, "kinetic_energy_and_motion": "N 100%"}, {"frequency_cm-1": 357, "symmetry": "E", "area_percent_of_strongest": 57, "kinetic_energy_and_motion": "Ti 52%, N 48%"}, {"frequency_cm-1": 391, "symmetry": "E", "area_percent_of_strongest": "<1", "kinetic_energy_and_motion": "N 65%, Ti 35%; stretches Ti–N"}, {"frequency_cm-1": 534, "symmetry": "A1", "area_percent_of_strongest": 4, "kinetic_energy_and_motion": "N 78%, Ti 21%"}, {"frequency_cm-1": 615, "symmetry": "E", "area_percent_of_strongest": 47, "kinetic_energy_and_motion": "N 100%; stretches Ti–N"}, {"frequency_cm-1": 698, "symmetry": "A1", "area_percent_of_strongest": "<1", "kinetic_energy_and_motion": "N 75%, Ti 25%; stretches Ti–N"}, {"frequency_cm-1": 808, "symmetry": "A1", "area_percent_of_strongest": 100, "kinetic_energy_and_motion": "N 78%, Ti 22%; stretches Ti–N"}], "optical_modes_by_where_symmetry_allows_them": {"Raman": "B1", "Raman and infrared": "6A1 + 7E"}, "mean_electronic_permittivity": 7.47}, "ground_state": {"method": "r²SCAN", "program": "dft", "energy_above_hull_meV_per_atom": 14, "magnetic_order": "none"}, "notes_on_the_results": {"notes": ["In the vibration at 808 cm⁻¹, with the largest move of an atom taken as 0.1 Å, the first-order changes of length include −0.01 to +0.13 Å for Ti–N (1.81 to 2.08 Å long, and changing most at 1.81), −0.10 to −0.01 Å for Ba–N (2.73 to 2.79 Å long, and changing most at 2.73) and −0.10 to 0.00 Å for Sr–N (2.78 to 3.23 Å long, and changing most at 2.84).", "For the three strongest lines, the sites with at least 15% of the kinetic energy are: N1 (40%) and N2 (38%) in the A1 line at 808 cm⁻¹; N2 (35%), Ti1 (26%) and Ti2 (26%) in the E line at 357 cm⁻¹; N3 (100%) in the B1 line at 315 cm⁻¹. An element's sites are numbered in the structure's order.", "With a least direct gap of only 1.20 eV in r²SCAN, the Raman strengths are rough, and in our test a gap of 1.2 eV gave ZnO the wrong strongest line. They grow fast as a gap narrows, so any error in the gap shows in them, and a laser of 2.33 eV that is near the real gap, or above it, gives other strengths, by resonance.", "Polar modes are given at their transverse frequencies, with only the Raman area that is scattered within about 15 cm⁻¹ of those. Their longitudinal and oblique waves scatter at other frequencies, up to 836 cm⁻¹, and are left out of the lines, the total and the shares."]}, "run_times": {"this_property": ["r²SCAN DFPT Γ-point phonons, permittivity and Born charges with their ground state (8 atoms, 192 k-points, further k-points of its own for the field's response): 21 s on 16 vCPUs (AMD EPYC).", "r²SCAN DFPT Raman tensors and χ⁽²⁾ with their ground state (8 atoms, 108 k-points, 726-point k-mesh for the density and further k-points of its own for the field's response): 2.0 min on 16 vCPUs (Intel Xeon).", "Together these used 37 vCPU-minutes."]}}